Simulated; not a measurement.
{"formula": "C10H8N2O4", "space_group": "P2_1", "property": "refractive index and optical absorption", "method": {"name": "r²SCAN+rVV10 by independent particles, moved to HSE06's gap, without excitons, local fields, phonons or spin–orbit coupling", "program": "dft", "known_error": "In our tests on three crystals of molecules or rare-gas atoms the refractive index was 6 to 9% too high, partly because their relaxed cells are denser than the measured ones."}, "notes": ["Local fields, which are strong in a molecule or a molecular ion, would lower the index most along its bonds, and can halve the birefringence, though they hardly changed a carbonate's.", "The onsets rest on HSE06's gap, which is too narrow in such crystals, and leave out excitons, which lower a real edge and so take back much of that error, or reverse it. In our two tests, that gap lay 0.3 and 0.4 eV above the measured edge of absorption.", "Coordinates of k are in the reciprocal axes of the conventional cell.", "The remaining notes are on the crystal's structure and ground state.", "In a crystal of molecules, the gap in r²SCAN+rVV10 was typically 35 to 45% narrower than by G₀W₀ in our tests."], "structure": {"cell": {"a": 6.591, "b": 6.891, "c": 10.308, "beta": 108.18}, "sites": [["C", "2a", 0.0131, 0, 0.4783], ["C", "2a", 0.0204, 0.9591, 0.3479], ["C", "2a", 0.0783, 0.7476, 0.0997], ["C", "2a", 0.1566, 0.7277, 0.978], ["C", "2a", 0.1944, 0.9854, 0.5911], ["C", "2a", 0.212, 0.9007, 0.3295], ["C", "2a", 0.3678, 0.8367, 0.0156], ["C", "2a", 0.3824, 0.9255, 0.5692], ["C", "2a", 0.3932, 0.9266, 0.1522], ["C", "2a", 0.3953, 0.8813, 0.4407], ["H", "2a", 0.036, 0.7877, 0.8885], ["H", "2a", 0.1223, 0.4751, 0.7385], ["H", "2a", 0.1361, 0.5461, 0.5084], ["H", "2a", 0.1737, 0.5734, 0.9604], ["H", "2a", 0.1904, 0.0204, 0.6927], ["H", "2a", 0.3717, 0.9496, 0.9429], ["H", "2a", 0.4544, 0.3364, 0.5711], ["H", "2a", 0.5056, 0.7431, 0.0259], ["O", "2a", 0.0821, 0.1792, 0.885], ["O", "2a", 0.261, 0.3483, 0.3349], ["O", "2a", 0.4266, 0.4745, 0.2044], ["O", "2a", 0.4673, 0.5353, 0.7832], ["N", "2a", 0.2242, 0.8629, 0.1972], ["N", "2a", 0.4218, 0.4142, 0.3154]], "relaxed_in": "r²SCAN+rVV10", "starting_structure": "a measured one from the Crystallography Open Database"}, "values": {"refractive_index_at_long_wavelengths": 1.79, "electronic_permittivity": 3.21, "refractive_index_at_589_nm": 1.85, "refractive_index_at_589_nm_by_polarisation": {"along b": 1.61, "at 36° from a": 1.94, "at 54° from c": 1.97}, "birefringence_at_long_wavelengths": 0.304, "birefringence_at_589_nm": 0.358, "abbe_number": 18, "onset_of_direct_absorption_at_1_per_μm_eV": 3.69, "onset_above_band_gap_eV": 0.03, "onset_of_direct_absorption_at_10_per_μm_eV": 3.82, "direct_absorption_at_589_nm_per_μm": 0, "efficiency_of_an_ideal_solar_cell_0.5_μm_thick_by_direct_absorption_percent": 0.6}, "ground_state": {"method": "r²SCAN+rVV10", "program": "dft", "energy_above_hull_meV_per_atom": 338, "magnetic_order": "none"}, "notes_on_the_results": {"notes": ["Every transition is moved up by 0.89 eV, which makes the least direct gap 3.68 eV, as in HSE06. The band gap in HSE06 is 3.66 eV, and without phonons nothing is absorbed between the two.", "The transition across r²SCAN+rVV10's least direct gap, at a point near k = (0.04, 0, 0.37), is weak: its Kane energy 2|p|²/m is 0.04 eV, as a mean over polarisations. The first transition at that point whose mean Kane energy is 1 eV or more lies 1.91 eV higher.", "The polarisations' onsets lie close together: their spread, from where one reaches 1 per μm to where all do, is 0.07 eV.", "Up to 11 eV, the mean ε₂, smoothed by 0.1 eV, has 7 peaks, of which the lowest in energy and the most prominent are 1.5 at 3.9 eV, 2.8 at 4.4 eV, 5.4 at 5.7 eV and 2.7 at 6.5 eV."]}, "run_times": {"this_property": ["HSE06 single point with band energies (48 atoms, 24 k-points, bands at 7 k-points): 51 s on 16 vCPUs (AMD EPYC).", "r²SCAN+rVV10 single point with independent-particle optics (48 atoms, 36 k-points, 194 bands, k·p interpolation between the k-points): 36 s on 16 vCPUs (AMD EPYC).", "r²SCAN+rVV10 single point with independent-particle optics (48 atoms, 36 k-points, 1 k-point for the optics, 66 empty bands): 36 s on 16 vCPUs (AMD EPYC).", "Together these used 33 vCPU-minutes."]}}